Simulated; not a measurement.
{"formula": "Bi7Ta3O18", "space_group": "P1", "property": "surface energy and band edges", "of": {"face": "(0 1 0)", "terminations": ["TaO, with O at 0.15 Å beneath it as cut", "BiO, with O at 0.16 Å and BiO at 0.47 Å beneath it as cut"]}, "method": {"name": "r²SCAN on a slab", "program": "dft"}, "notes": ["The slab's two sides differ, so its energy and stress are their means, and any pair of numbers is in the order of the terminations.", "The slab is bare and stoichiometric. A learned potential (PET-OMat) chose its cut.", "The values leave out spin–orbit coupling.", "The remaining notes are on the crystal's structure and ground state.", "With spin–orbit coupling a gap in r²SCAN is usually too narrow, so it needn't be nearer the real one than the gap without."], "caution": "Some of these results are doubtful; see the notes after them.", "structure": {"cell": {"a": 6.655, "b": 7.613, "c": 16.687, "alpha": 103.15, "beta": 94.23, "gamma": 90.06}, "sites": [["Bi", "1a", 0, 0, 0], ["Bi", "1a", 0.0025, 0.4811, 0.9764], ["Bi", "1a", 0.132, 0.0336, 0.5845], ["Bi", "1a", 0.1297, 0.5413, 0.6197], ["Bi", "1a", 0.2998, 0.9045, 0.7992], ["Bi", "1a", 0.3573, 0.3889, 0.7959], ["Bi", "1a", 0.4681, 0.7556, 0.016], ["Bi", "1a", 0.4751, 0.2534, 0.0173], ["Bi", "1a", 0.6162, 0.8046, 0.616], ["Bi", "1a", 0.6292, 0.2927, 0.5884], ["Bi", "1a", 0.669, 0.0984, 0.2009], ["Bi", "1a", 0.7206, 0.5939, 0.1897], ["Bi", "1a", 0.9013, 0.7033, 0.4116], ["Bi", "1a", 0.9587, 0.2159, 0.4048], ["Ta", "1a", 0.1915, 0.8427, 0.188], ["Ta", "1a", 0.1952, 0.341, 0.1902], ["Ta", "1a", 0.418, 0.4611, 0.4167], ["Ta", "1a", 0.4237, 0.9566, 0.4119], ["Ta", "1a", 0.828, 0.6462, 0.7936], ["Ta", "1a", 0.8334, 0.1417, 0.7908], ["O", "1a", 0.1228, 0.579, 0.7598], ["O", "1a", 0.1276, 0.1781, 0.7781], ["O", "1a", 0.1179, 0.505, 0.434], ["O", "1a", 0.1239, 0.9272, 0.4443], ["O", "1a", 0.1348, 0.5978, 0.2007], ["O", "1a", 0.1625, 0.3143, 0.0606], ["O", "1a", 0.1655, 0.739, 0.0616], ["O", "1a", 0.2421, 0.0777, 0.1605], ["O", "1a", 0.2882, 0.8222, 0.6656], ["O", "1a", 0.303, 0.9275, 0.2993], ["O", "1a", 0.3086, 0.9812, 0.9652], ["O", "1a", 0.3179, 0.3677, 0.2978], ["O", "1a", 0.316, 0.4717, 0.9347], ["O", "1a", 0.333, 0.3243, 0.6473], ["O", "1a", 0.3575, 0.2192, 0.4375], ["O", "1a", 0.4568, 0.9779, 0.5372], ["O", "1a", 0.4601, 0.563, 0.5369], ["O", "1a", 0.4711, 0.6983, 0.3952], ["O", "1a", 0.4912, 0.3664, 0.156], ["O", "1a", 0.4913, 0.7872, 0.1577], ["O", "1a", 0.5472, 0.1005, 0.8026], ["O", "1a", 0.553, 0.7032, 0.8035], ["O", "1a", 0.6449, 0.0378, 0.0725], ["O", "1a", 0.6947, 0.0068, 0.4012], ["O", "1a", 0.6992, 0.4034, 0.4058], ["O", "1a", 0.7378, 0.5294, 0.0644], ["O", "1a", 0.7766, 0.5397, 0.6687], ["O", "1a", 0.7744, 0.1382, 0.6723], ["O", "1a", 0.798, 0.41, 0.8208], ["O", "1a", 0.8812, 0.7813, 0.5385], ["O", "1a", 0.8872, 0.8817, 0.764], ["O", "1a", 0.9038, 0.1604, 0.912], ["O", "1a", 0.9113, 0.8939, 0.197], ["O", "1a", 0.9153, 0.2987, 0.2016], ["O", "1a", 0.9311, 0.7474, 0.9066], ["O", "1a", 0.9693, 0.2572, 0.533]], "relaxed_in": "r²SCAN", "starting_structure": "a measured one from the Crystallography Open Database", "slab": {"atoms": 168, "thickness_A": 22.2, "surface_cell": {"a": 6.66, "b": 16.69, "gamma": 85.8}}}, "values": {"mean_surface_energy_J_per_m2": null, "ionisation_energy_eV": null, "electron_affinity_eV": null}, "ground_state": {"method": "r²SCAN", "program": "dft", "energy_above_hull_meV_per_atom": 3, "magnetic_order": "none"}, "notes_on_the_results": {"notes": ["As cut, the slab has an electric field inside, from a polar cut or from charge that passes between its sides, and it wasn't relaxed. Another termination of this face needn't have one. Such a field tilts a slab's levels, and makes its energy depend on its thickness. So its figures are unreliable, and none is given as a value.", "The cut breaks 12.6 Bi–O (2.18 to 2.68 Å) and 3.6 Ta–O (1.96 to 2.00 Å) bonds per nm², besides 0.9 Bi–O (2.90 Å) contacts, for the two new faces together.", "The remaining notes are on the crystal's structure and ground state.", "The ground state's band edges weren't searched for again with spin–orbit coupling, so its gap with that may be too wide.", "Without spin–orbit coupling, a wide gap in r²SCAN of an oxide of Bi is typically within about 10% of the measured edge of absorption."], "on_the_method": {"known_error": "None applies, since it gives no value."}}, "run_times": {"this_property": ["The learned potential PET-OMat, first guess at the structure, which DFT may not use (56 atoms): 16 s on 4 vCPUs (Intel Xeon).", "The learned potential PET-OMat, screening and relaxations of candidate slabs, 6 runs: from 3.8 min (at most 128 atoms, 1 face) to 25 min (at most 128 atoms, 9 faces) on 16 vCPUs, summing to 53 min.", "r²SCAN single point, 32 runs: from 24 s (56 atoms, 32 k-points) to 23 min (168 atoms, 32 k-points, cell with vacuum) on 16 vCPUs, summing to 4.4 h.", "r²SCAN single point, 2 runs (56 atoms, 24 k-points): 2.2 to 3.5 min each on 4 vCPUs (Intel Xeon).", "r²SCAN relaxation in a fixed cell, 2 runs (3 k-points, cell with vacuum): 4.0 min (112 atoms, 10 steps) and 9.8 min (168 atoms, 20 steps) on 16 vCPUs (Intel Xeon).", "r²SCAN single point with band energies, 3 runs: from 19 s (56 atoms, 9 k-points, bands at 1 k-point) to 6.6 min (168 atoms, 8 k-points, bands at 17 k-points, cell with vacuum) on 16 vCPUs, summing to 7.4 min.", "HSE06 single point with band energies (56 atoms, 9 k-points, bands at 3 k-points): 2.2 min on 32 vCPUs (Intel Xeon).", "Together these used 92 vCPU-hours.", "These runs were for 11 cuts of its faces together."]}}